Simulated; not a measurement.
{"formula": "Ca3IrSn3", "space_group": "C2/m", "property": "plasma frequency and Fermi velocity", "method": {"name": "r²SCAN", "program": "The DFT code and BoltzTraP2 26.3.1", "known_error": "In our tests on 28 metals, its plasma frequencies missed the measured ones by 13% in the median and were mostly too high, most of all in the magnets Fe and FeSn, at 1.7 and 2.6 times the measured."}, "notes": ["BoltzTraP2 interpolated the bands from 3322 irreducible k-points. The sums over the Fermi surface are at 300 K, without spin–orbit coupling. The plasma frequency is Drude's, unscreened. All electrons are taken to have one mean free path λ, which isn't calculated. Correlations that make electrons heavier are left out."], "structure": {"cell": {"a": 11.262, "b": 4.607, "c": 15.261, "beta": 109.16}, "sites": [["Ca", "4i", 0.0221, 0, 0.3852], ["Ca", "4i", 0.0985, 0, 0.919], ["Ca", "4i", 0.2408, 0, 0.2398], ["Ir", "4i", 0.2576, 0, 0.6113], ["Sn", "4i", 0.3426, 0, 0.4618], ["Sn", "4i", 0.3837, 0, 0.9226], ["Sn", "4i", 0.4661, 0, 0.7599]], "relaxed_in": "r²SCAN", "starting_structure": "a calculated one from the Alexandria database"}, "values": {"plasma_frequency_eV": 2.87, "rms_fermi_velocity_1e5_m_per_s": 4.18, "resistivity_times_mean_free_path_1e-16_ohm_m2": 28.5, "lowest_plasma_frequency_eV": 1.5, "highest_plasma_frequency_eV": 4.31, "resistivity_times_mean_free_path_along_best_axis_1e-16_ohm_m2": 13.1, "resistivity_times_mean_free_path_along_worst_axis_1e-16_ohm_m2": 84.4}, "ground_state": {"method": "r²SCAN", "program": "dft", "energy_above_hull_meV_per_atom": 0, "magnetic_order": "none"}, "notes_on_the_results": {"notes": ["The plasma frequency is 4.31 eV along b, 1.97 along [101] and 1.50 at 19° from [10−1], with a root mean square of 2.87. On their own k-mesh, these sums have 0.48 states per eV and atom at the Fermi level.", "The resistivity times λ is 13.1 × 10⁻¹⁶ Ω m² along b, 58.6 at 3° from [101] and 84.4 at 21° from a, with a harmonic mean of 28.5."]}, "run_times": {"this_property": ["r²SCAN single point with band energies, 11 runs (14 atoms, 144 k-points): from 19 s (bands at 64 k-points) to 88 s (bands at 1,107 k-points) on 16 vCPUs (AMD EPYC), summing to 11 min.", "BoltzTraP2, band interpolation and Boltzmann transport, 4 runs (14 atoms, 7 bands): from 3 s (64 irreducible k-points) to 6 s (1,101 irreducible k-points) on 4 vCPUs (AMD EPYC), summing to 15 s.", "BoltzTraP2, band interpolation and Boltzmann transport (14 atoms, 7 bands, 3,322 irreducible k-points): 26 s on 32 vCPUs (Intel Xeon).", "Together these used 3.3 vCPU-hours."]}}